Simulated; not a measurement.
{"formula": "LiHC2O2", "space_group": "P-1", "property": "band gap", "method": {"name": "HSE06, without phonons or spin–orbit coupling, but for the values that name the coupling", "program": "dft"}, "notes": ["HSE06's band edges were sought on its k-mesh, at points where the ground state's bands lie at or near their edges, and where its own levels pointed to a narrower gap. So a place that symmetry doesn't fix is usually taken from those bands, and is only rough.", "Coordinates of k are in the reciprocal axes of the conventional cell."], "structure": {"cell": {"a": 3.329, "b": 4.932, "c": 7.445, "alpha": 77.04, "beta": 86.69, "gamma": 78.76}, "sites": [["Li", "2i", 0.0504, 0.3222, 0.3779], ["H", "2i", 0.3568, 0.3225, 0.9499], ["C", "2i", 0.3, 0.0619, 0.7527], ["C", "2i", 0.4175, 0.1058, 0.9323], ["O", "2i", 0.0968, 0.2726, 0.6457], ["O", "2i", 0.3971, 0.8182, 0.7165]], "relaxed_in": "r²SCAN", "starting_structure": "a measured one from the Crystallography Open Database"}, "values": {"band_gap_eV": 4.6, "gap_type": "indirect", "valence_top_at": "zone-boundary point k = (0, 0.5, 0)", "conduction_bottom_at": "near k = (0.52, 0.27, 0.15)", "least_direct_gap_eV": 4.69, "least_direct_gap_at": "zone-boundary point k = (0, 0.5, 0)", "band_gap_with_spin_orbit_eV": 4.6}, "ground_state": {"method": "r²SCAN", "program": "dft", "energy_above_hull_meV_per_atom": 159, "band_gap_eV": 3.59, "magnetic_order": "none"}, "notes_on_the_results": {"notes": ["Spin–orbit coupling doesn't change the gap in r²SCAN on this structure, and so is taken not to change HSE06's."], "on_the_method": {"known_error": "In our tests on crystals other than halides to which it gave 4 to 6 eV, HSE06 missed 14 measured band gaps by 0.4 eV on average, nearly always too narrow, and 28 edges of absorption by as much, either way."}}, "run_times": {"this_property": ["HSE06 single point with band energies (12 atoms, 64 k-points, bands at 5 k-points): 14 s on 16 vCPUs (AMD EPYC).", "r²SCAN+SOC single point with band energies (12 atoms, 100 k-points, with a search for the band edges over many further k-points): 7 s on 16 vCPUs (Intel Xeon).", "Together these used 5.6 vCPU-minutes.", "Of these, the runs added for a study of the band edges with spin–orbit coupling (methods run: r²SCAN+SOC) used 1.9 vCPU-minutes.", "A calculation may also rest on runs that weren't added for it."]}}